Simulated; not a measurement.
{"formula": "Cs4As2S5", "space_group": "Cm", "property": "band gap", "method": {"name": "HSE06, without phonons or spin–orbit coupling, but for the values that name the coupling", "program": "dft", "known_error": "In our tests on 150 semiconductors to which it gave 1 to 4 eV, HSE06 missed the measured gap by 0.3 eV on average, and was up to about 1 eV too narrow in ionic ones."}, "notes": ["HSE06's band edges were sought on its k-mesh, at points where the ground state's bands lie at or near their edges, and where its own levels pointed to a narrower gap. So a place that symmetry doesn't fix is usually taken from those bands, and is only rough.", "Coordinates of k are in the reciprocal axes of the conventional cell."], "values": {"band_gap_eV": 3.01, "gap_type": "indirect", "valence_top_at": "zone-boundary point k = (0.5, 0.5, 0)", "conduction_bottom_at": "near k = (0.65, 0, 0.32)", "least_direct_gap_eV": 3.12, "least_direct_gap_at": "near k = (0.67, 0, 0.33)", "band_gap_with_spin_orbit_eV": 2.99}, "structure": {"cell": {"a": 11.428, "b": 7.902, "c": 9.361, "beta": 104.97}, "sites": [["Cs", "2a", 0, 0, 0], ["Cs", "2a", 0.1503, 0, 0.578], ["Cs", "2a", 0.3838, 0, 0.32], ["Cs", "2a", 0.7125, 0, 0.6176], ["As", "2a", 0.472, 0, 0.8481], ["As", "2a", 0.7272, 0, 0.2199], ["S", "2a", 0.6814, 0, 0.9643], ["S", "4b", 0.1323, 0.2766, 0.2789], ["S", "4b", 0.4551, 0.2168, 0.6934]], "relaxed_in": "r²SCAN+rVV10", "starting_structure": "a calculated one from the Alexandria database"}, "ground_state": {"method": "r²SCAN+rVV10", "program": "dft", "energy_above_hull_meV_per_atom": 40, "band_gap_eV": 2.37, "magnetic_order": "none"}, "notes_on_the_results": {"notes": ["The gap with spin–orbit coupling is HSE06's, less the 0.02 eV that the coupling takes from the gap in r²SCAN on this structure."]}, "run_times": {"this_property": ["HSE06 single point with band energies (11 atoms, 30 k-points, bands at 5 k-points): 26 s on 16 vCPUs (AMD EPYC).", "r²SCAN single point, 2 runs (11 atoms): 10 s (24 k-points) and 39 s (96 k-points) on 4 vCPUs (Intel Xeon).", "r²SCAN single point with band energies, 2 runs (11 atoms, 24 k-points): 5 s (bands at 44 k-points) and 11 s (bands at 63 k-points) on 16 vCPUs.", "r²SCAN single point with band energies (11 atoms, 24 k-points, bands at 26 k-points): 32 s on 4 vCPUs (Intel Xeon).", "r²SCAN+SOC single point with band energies (11 atoms, 24 k-points, with a search for the band edges over many further k-points): 50 s on 16 vCPUs (Intel Xeon).", "Together these used 30 vCPU-minutes.", "Of these, the runs added for a study of the band edges with spin–orbit coupling (methods run: r²SCAN, r²SCAN+SOC) used 23 vCPU-minutes.", "A calculation may also rest on runs that weren't added for it."]}}